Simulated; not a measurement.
{"formula": "CsLiPaCl6", "space_group": "P-31c", "property": "band gap", "method": {"name": "HSE06, without phonons or spin–orbit coupling", "program": "dft", "known_error": "We have no test on such magnets, and in our tests on four magnetic dioxides of actinides HSE06 missed the measured gap by 0.3 eV on average."}, "notes": ["HSE06's band edges were sought on its k-mesh, at points where the ground state's bands lie at or near their edges, and where its own levels pointed to a narrower gap. So a place that symmetry doesn't fix is usually taken from those bands, and is only rough.", "Spin–orbit coupling, which is left out, splits a partly filled f shell, and may change this gap markedly.", "Coordinates of k are in the reciprocal axes of the conventional cell.", "The remaining notes are on the crystal's structure and ground state.", "Few compounds of Pa have been made, so a missing competing phase is likelier than usual.", "A partly filled 5f shell has several states in r²SCAN, and a calculation can end in one that is up to 0.1 eV per atom above the lowest, with another gap and another ranking of the magnetic orders.", "r²SCAN puts the filled 5f levels of protactinium too high and the empty ones too low, so the real gap may be much wider than r²SCAN's, as it was by 1.5 to 2 eV in our tests of three dioxides.", "r²SCAN+rVV10 can choose the wrong magnetic order, or give one to a crystal that really has none."], "caution": "The crystal's structure or ground state is in some doubt; see the notes after the results.", "values": {"band_gap_eV": 3.46, "gap_type": "direct", "valence_top_at": "near k = (0.5, −0.22, 0.11)", "conduction_bottom_at": "near k = (0.5, −0.22, 0.11)", "least_direct_gap_eV": 3.46, "band_gap_with_spin_orbit_eV": null}, "structure": {"cell": {"a": 6.728, "c": 15.554}, "sites": [["Cs", "2b", 0, 0, 0], ["Li", "2c", "1/3", "2/3", 0.25], ["Pa", "2d", "2/3", "1/3", 0.25], ["Cl", "12i", 0.0082, 0.3713, 0.1531]], "relaxed_in": "r²SCAN+rVV10", "starting_structure": "a calculated one from the Alexandria database"}, "ground_state": {"method": "r²SCAN+rVV10", "program": "dft", "energy_above_hull_meV_per_atom": 44, "band_gap_eV": 1.35, "band_gap_with_spin_orbit_eV": 1.07, "magnetic_order": "ferromagnetic", "kind_of_order_is_decided_in_this_method": false}, "notes_on_the_results": {"notes": ["Both edges belong to the majority spin.", "The valence bands are as high at M, to within 0.01 eV.", "HSE06 with spin–orbit coupling isn't set up here for magnets. The change that the coupling makes in r²SCAN+rVV10 would leave a gap of 3.18 eV, but what it does to this partly filled shell there needn't hold in HSE06.", "The remaining notes are on the crystal's structure and ground state.", "The ground state's moments on protactinium are the spins alone, without the orbital moments that spin–orbit coupling brings. The real moments on protactinium, and their order, may be quite different, or they may vanish.", "The magnetic order is undecided, since the lowest states are too close to rank with confidence."]}, "run_times": {"this_property": ["HSE06 single point with band energies (18 atoms, 12 k-points, bands at 3 k-points, spin-polarised): 6.0 min on 16 vCPUs (Intel Xeon).", "HSE06 single point with band energies (18 atoms, 12 k-points, bands at 3 k-points, spin-polarised): 3.2 min on 32 vCPUs (Intel Xeon).", "PBEsol+U single point, 2 runs (18 atoms, 9 k-points, spin-polarised): 20 to 23 s each on 4 vCPUs (Intel Xeon).", "PBEsol+U search for the lowest filling of the orbitals (18 atoms, 9 k-points, spin-polarised, light settings): 57 s on 4 vCPUs (Intel Xeon).", "Together these used 3.4 vCPU-hours."]}}